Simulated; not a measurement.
{"formula": "Co2Sb3Te", "space_group": "Pm", "property": "Bader charges", "method": {"name": "r²SCAN, with Bader's analysis of the density", "program": "our DFT code", "known_error": "In our tests on over 100 crystals, our DFT code's and VASP's mean charges of an element differed by 0.01 e in the median, and by about 0.3 e at most, in perchlorates, where our DFT code's match a calculation with all the electrons."}, "notes": ["Sites are numbered by element in the order of the structure's list, and are given only where an element's atoms differ by 0.05 e or more.", "A Bader charge is not an oxidation state: in a salt it's usually smaller, and in an alloy it also counts how the atoms share the space.", "Our own script averages the atoms' charges, and gives any maximum of the density on a bond between two like atoms of a non-metal or metalloid to those atoms.", "Electrons between the atoms, as in an electride, count as an atom's unless the density has a maximum there.", "The values leave out spin–orbit coupling.", "The remaining notes are on the crystal's structure and ground state.", "r²SCAN puts the magnetic metals Cr, Fe and Co too low in energy beside many of their compounds, so this crystal's energy above the hull may be too high."], "values": {"mean_charges_e": {"Co": -0.15, "Sb": 0.16, "Te": -0.16}, "charges_of_unlike_sites_e": {"Co1": -0.12, "Co2": -0.18, "Sb1": 0.11, "Sb2": 0.13, "Sb3": 0.23}, "mean_basin_volumes_Å3": {"Co": 13.2, "Sb": 23.8, "Te": 25.6}}, "structure": {"cell": {"a": 5.341, "b": 3.672, "c": 6.284, "beta": 90.59}, "sites": [["Co", "1a", 0, 0, 0], ["Co", "1b", 0.4959, 0.5, 0.4974], ["Sb", "1a", 0.2087, 0, 0.6397], ["Sb", "1a", 0.7869, 0, 0.358], ["Sb", "1b", 0.719, 0.5, 0.8531], ["Te", "1b", 0.2887, 0.5, 0.1357]], "relaxed_in": "r²SCAN", "starting_structure": "a guess, made by putting other elements into another crystal's structure, and relaxing or resizing it with learned potentials"}, "ground_state": {"method": "r²SCAN", "program": "our DFT code", "energy_above_hull_meV_per_atom": 18, "magnetic_order": "none"}, "run_times": {"this_property": ["Our DFT code, r²SCAN single point with Bader charges (6 atoms, 700 k-points): 75 s on 4 vCPUs (AMD EPYC)."]}}